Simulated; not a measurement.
{"formula": "Fr2TlCeF6", "space_group": "Fm-3m", "property": "relaxed structure and formation energy", "method": {"name": "r²SCAN+U (U = 1 eV on Ce)", "program": "dft", "known_error": "On oxides and halides of Ce and uranium in our tests, it missed measured formation enthalpies by 0.04 eV per atom on average."}, "notes": ["A learned potential took the relaxation's first steps, and DFT finished it. No distortion of lower symmetry was looked for, except any that an order of spins or orbitals brings, so the crystal may be unstable against one.", "The values with spin–orbit coupling rest on a further run, with no atom moved and the spins started along c. All the others leave it out.", "The hull is built from a list of measured and predicted phases of these elements, in the same method. Most of those were relaxed by a learned potential and then loosely by DFT, which in a few left the potential's cell as it was.", "The energies of the metals with a U, and of O₂, F₂ and Cl₂, each have a shift that is fitted to measured formation enthalpies.", "In our tests on fluorides of Cr and Co, the method favoured the metal's higher valence by about 0.2 eV per metal atom, which bears on the energy above the hull.", "Our list of phases has no other structure of this formula, so none was compared.", "Nearly all the compounds of Fr from which the hull is built are copies of like elements' compounds, so a missing competing phase is likelier than usual.", "Francium has no stable isotope, so this crystal is radioactive.", "The electrons with a U may settle in several states, and this is the lowest that a search found in this cell. The moment on Ce is the spin alone, without the orbital moment, which opposes the spin and is usually larger.", "The formation energy isn't corrected for spin–orbit coupling.", "In our tests on UO₂, CeO₂ and CeF₃, the gap in r²SCAN+U was about 1 to 3 eV too narrow (against the measured gaps in Chen and Kaltsoyannis, J. Phys. Chem. C 126, 11426, 2022; Lukens et al., Chemical Science, 2023; and Itoh et al., Journal of Luminescence, 2009).", "With spin–orbit coupling a gap in r²SCAN+U is usually too narrow, so it needn't be nearer the real one than the gap without.", "r²SCAN+U can choose the wrong magnetic order, or give one to a crystal that really has none."], "caution": "Some of these results are doubtful; see the notes after them.", "structure": {"cell": {"a": 9.914}, "sites": [["Fr", "8c", 0.25, 0.25, 0.25], ["Tl", "4a", 0, 0, 0], ["Ce", "4b", 0.5, 0.5, 0.5], ["F", "24e", 0.2692, 0, 0]], "relaxed_in": "r²SCAN+U (U = 1 eV on Ce)", "before_relaxation": {"source": "a guess, made by putting other elements into another crystal's structure, with its cell estimated from like compounds, by learned potentials and a fit to DFT's volumes", "space_group": "Fm-3m", "cell": {"a": 9.978}, "sites": [["Fr", "8c", 0.25, 0.25, 0.25], ["Tl", "4a", 0, 0, 0], ["Ce", "4b", 0.5, 0.5, 0.5], ["F", "24e", 0.268, 0, 0]]}}, "values": {"formation_energy_eV_per_atom": -3.278, "energy_above_hull_meV_per_atom": 17, "band_gap_eV": 2.24, "gap_is_direct": true, "least_direct_gap_eV": 2.24, "density_g_per_cm3": 6.17, "volume_Å3_per_atom": 24.36, "magnetic_order": "ferromagnetic", "kind_of_order_is_decided_in_this_method": false, "net_moment_μB_per_formula_unit": 1.0, "band_gap_with_spin_orbit_eV": 2.04, "dimensions_of_bonding": 3, "is_polar": false, "nearest_neighbours_Å": {"Ce–F": 2.29, "Tl–F": 2.67, "Fr–F": 3.51}, "neighbours": {"Fr": "12 F at 3.51 Å [FrF₁₂ cuboctahedron]", "Tl": "6 F at 2.67 Å [TlF₆ octahedron]", "Ce": "6 F at 2.29 Å [CeF₆ octahedron]", "F": "1 Ce at 2.29 Å, 1 Tl at 2.67 Å and 4 Fr at 3.51 Å"}, "lowest_mixture_of_other_formulas": [{"formula": "Fr3CeF6", "space_group": "C2/m", "share_of_atoms": 0.5, "formation_energy_eV_per_atom": -3.476, "structure_is_by_analogy": true}, {"formula": "FrCeF4", "space_group": "Pnma", "share_of_atoms": 0.3, "formation_energy_eV_per_atom": -3.928, "structure_is_by_analogy": true}, {"formula": "TlF", "space_group": "Pbcm", "share_of_atoms": 0.2, "formation_energy_eV_per_atom": -1.893, "structure_is_from": "the Materials Project"}], "energy_above_that_mixture_meV_per_atom": 17}, "notes_on_the_results": {"notes": ["Through its 6 F, Tl shares corners with 6 Ce. Through its 6 F, Ce shares corners with 6 Tl. That count leaves out Fr.", "The formation energy is relative to bcc Fr (a calculated form, as the solid has never been made), hcp Tl, Ce's fitted energy and F₂'s fitted energy.", "The relaxed crystal is itself among the listed phases, one built by analogy with a form of Cs₂TlYF₆.", "The magnetic order is undecided, since the lowest states are too close to rank with confidence. The spins lie 7.0 Å or more apart and hardly couple, so they would be paramagnetic at all but the lowest temperatures.", "Occupations of the f shells' natural orbitals, out of 1 for each spin, with U = 1 eV on Ce: Ce, majority 1.00, 0.03 × 3, 0.01 × 3 and minority 0.03 × 3, 0.01 × 3, 0.00.", "The band gap is direct, at a point near k = (0.67, 0, 0). Both edges of the gap belong to the majority spin. The valence bands are as high at W, to within 0.01 eV. Here k is in the reciprocal axes of the conventional cell."]}, "run_times": {"relaxation_and_ground_state": ["The learned potential PET-MAD, first guess at the structure, which DFT may not use (10 atoms): 8 s on 4 vCPUs (AMD EPYC).", "r²SCAN+U single point, 10 runs: from 13 s (10 atoms, 3×3×3 k-mesh, spin-polarised, light settings) to 1.7 min (20 atoms, 32 k-points, spin-polarised, light settings) on 4 vCPUs (Intel Xeon), summing to 6.8 min.", "r²SCAN+U single point (20 atoms, 108 k-points, spin-polarised): 88 s on 16 vCPUs (Intel Xeon).", "r²SCAN+U search for the lowest filling of the orbitals, 2 runs (10 atoms, 2×2×2 k-mesh, spin-polarised, light settings): 17 to 18 s each on 4 vCPUs (Intel Xeon).", "r²SCAN+U relaxation (10 atoms, 4×4×4 k-mesh, spin-polarised, 5 steps): 1.8 min on 4 vCPUs (Intel Xeon).", "r²SCAN+U single point with band energies, 3 runs (10 atoms, spin-polarised): from 39 s (3×3×3 k-mesh, bands at 15 k-points) to 69 s (6×6×6 k-mesh, bands at 22 k-points) on 4 vCPUs (Intel Xeon), summing to 2.8 min.", "r²SCAN+U+SOC single point with band energies, 2 runs (10 atoms, 3×3×3 k-mesh): 82 s (bands at 15 k-points) and 2.2 min (with a search for the band edges over many further k-points) on 16 vCPUs (Intel Xeon).", "Together these used 2.2 vCPU-hours."]}}